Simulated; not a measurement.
{"formula": "In3AlSb4", "space_group": "P-43m", "property": "point defect", "of": {"defect": "O on Sb's site"}, "method": {"name": "HSE06 supercell at one k-point, with the atoms held where r²SCAN+rVV10 left them after a search in PBEsol, and corrected for its size", "program": "VASP 6.6.1, with our DFT code for the band gap and the permittivities, and pydefect 0.10.1 for the correction", "known_error": "Twenty donors' levels were 0.13 eV from measured ones on average, but the eight deeper than 0.1 eV were 0.3 off and the worst 1.2."}, "notes": ["Charges from +1 to −3 were calculated, in a supercell of 48 atoms whose images lie 11.1 Å apart. There, at one mean-value k-point, away from Γ, VASP relaxed 18 defect structures with PBEsol, and then, with r²SCAN+rVV10, the best at each charge that the defect held. A relaxation stops, often at its first step in the second functional, once it is predicted to gain under 4 meV more in the first or 8 meV in the second, and that gain is counted. One that runs out of steps may have up to 50 meV left. The size correction (after Kumagai and Oba) uses a static permittivity of 15.2.", "Only the nearest neighbours are listed, so longer bonds may be left out.", "The remaining notes are on the crystal's structure and ground state.", "Without spin–orbit coupling, a narrow gap in r²SCAN+rVV10 of a compound of Sb, Te, Hg or Tl can be too wide as well as too narrow.", "With spin–orbit coupling a gap in r²SCAN+rVV10 is usually too narrow, so it needn't be nearer the real one than the gap without."], "structure": {"cell": {"a": 6.427}, "sites": [["In", "3c", 0, 0.5, 0.5], ["Al", "1a", 0, 0, 0], ["Sb", "4e", 0.2415, 0.2415, 0.2415]], "relaxed_in": "r²SCAN+rVV10", "starting_structure": "an ordered model of a disordered alloy, made by putting other elements into a structure from the Materials Project or the Crystallography Open Database and relaxing it with the learned potential PET-OMat"}, "values": {"host_band_gap_eV": 0.84, "stable_charges": [1, -1], "transition_levels": [{"charges": "+1/-1", "above_valence_band_eV": 0.38, "below_conduction_band_eV": 0.46}]}, "ground_state": {"method": "r²SCAN+rVV10", "program": "our DFT code", "energy_above_hull_meV_per_atom": 6, "magnetic_order": "none"}, "notes_on_the_results": {"notes": ["VASP then ran HSE06 on four of the defect's structures and on the perfect cell, with the atoms held. Those are the states that were stable in r²SCAN or might become so, and the hybrid hasn't tested any other charge. The valence-band top is the perfect cell's highest level, moved by r²SCAN's step from its k-point to the true top, and the gap of 0.8 eV is HSE06's by our DFT code. These values leave out spin–orbit coupling, which narrows the ground state's gap by 0.21 eV.", "As the Fermi level rises through the gap, the defect's charge goes from +1 to −1. (+1/−1) lies 0.38 eV above the valence-band top and 0.46 eV below the conduction-band bottom. It takes more than one electron at once (negative U), and there the charge 0 lies 0.19 eV higher.", "Counting from the valence-band top, the study from r²SCAN+rVV10's energies, in the same gap, has (+1/−1) at 0.25 eV.", "At a charge of +1, it has 1 Al at 1.85 Å and 3 In at 2.51 Å, where Sb had 1 Al at 2.69 Å and 3 In at 2.82 Å. At a charge of −1, it has 1 Al at 1.77 Å and 2 In at 2.20 to 2.45 Å, where Sb had 1 Al at 2.69 Å and 3 In at 2.82 Å, and lies 0.9 Å off the site, and one In atom has moved 1.0 Å towards the defect's site.", "The remaining notes are on the crystal's structure and ground state.", "Another structure of this formula, one built by analogy with a form of In₃GaSb₄, in space group I-42m, lies 5 meV per atom below the crystal."]}, "run_times": {"this_property": ["Our DFT code, r²SCAN single point, 2 runs (8 atoms): 11 s (32 k-points) and 18 s (128 k-points) on 4 vCPUs (Intel Xeon).", "Our DFT code, r²SCAN single point with band energies, 3 runs (8 atoms, 5×5×5 k-mesh): from 14 s (bands at 4 k-points) to 20 s (bands at 36 k-points) on 4 vCPUs (Intel Xeon), summing to 49 s.", "Our DFT code, HSE06 single point with band energies (8 atoms, 54 k-points, bands at 2 k-points): 29 s on 16 vCPUs (AMD EPYC).", "Our DFT code, r²SCAN DFPT Γ-point phonons, permittivity and Born charges with their ground state (8 atoms, 128 k-points, 128-point k-mesh for the density and further k-points of its own for the field's response): 39 s on 16 vCPUs (AMD EPYC).", "pydefect, finite-size charge corrections, 22 runs: 2 to 3 s each on 4 vCPUs (Intel Xeon), summing to 45 s.", "Its runs, timed or not, include those on the perfect crystal, and the semilocal search for the defect's structures."]}}